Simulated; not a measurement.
{"formula": "CaPd6Sn6", "space_group": "Immm", "property": "Mössbauer parameters", "of": {"nucleus": "119Sn"}, "method": {"name": "r²SCAN", "program": "dft", "known_error": "In our tests its isomer shifts missed 27 measured ones by 0.12 mm/s on average, and its splittings were typically a quarter off, and too large for tin(II)."}, "notes": ["The parameters are for atoms at rest. Velocities are for the γ ray of 23.87 keV. The splitting has the sign of eQVzz, for the excited level's tabulated quadrupole moment Q of −132 mb (Stone, IAEA, INDC(NDS)-0833, 2021). A site's number counts its element's sites in the structure's order.", "The isomer shift is against CaSnO₃ or SnO₂, from the density at the nucleus by a straight line that is fitted to the measured shifts of 27 sites. How well it ranks similar crystals hasn't been tested.", "Spin–orbit coupling is left out, which can move the gradients at and beside Sn. In our tests it moved some heavy elements' by next to nothing, and Bi's in Bi₂Se₃ by over half."], "values": {"sites": {"Sn1": {"isomer_shift_mm_per_s": 2.16, "quadrupole_splitting_mm_per_s": 1.51, "Vzz_1e21_V_per_m2": -18.3, "asymmetry": 0.08, "Vzz_axis": "along b (along its bonds to Ca and Sn)"}, "Sn2": {"isomer_shift_mm_per_s": 1.81, "quadrupole_splitting_mm_per_s": 1.5, "Vzz_1e21_V_per_m2": -17.3, "asymmetry": 0.53, "Vzz_axis": "along b"}, "Sn3": {"isomer_shift_mm_per_s": 1.77, "quadrupole_splitting_mm_per_s": 1.34, "Vzz_1e21_V_per_m2": -15.0, "asymmetry": 0.69, "Vzz_axis": "along b"}}, "mean_isomer_shift_mm_per_s": 1.91}, "structure": {"cell": {"a": 5.739, "b": 8.879, "c": 9.903}, "sites": [["Ca", "2a", 0, 0, 0], ["Pd", "4h", 0, 0.2477, 0.5], ["Pd", "8k", 0.25, 0.25, 0.25], ["Sn", "4g", 0, 0.3403, 0], ["Sn", "4i", 0, 0, 0.3347], ["Sn", "4j", 0.5, 0, 0.1678]], "relaxed_in": "r²SCAN", "starting_structure": "a calculated one from the Alexandria database"}, "ground_state": {"method": "r²SCAN", "program": "dft", "energy_above_hull_meV_per_atom": 41, "magnetic_order": "none"}, "notes_on_the_results": {"notes": ["By Löwdin's projections, Sn1's valence shell holds 1.49 s and 2.66 p electrons, of which the p orbital along the axis of Vzz holds 0.97 electrons, and the two across it 0.84 each on average; Sn2's valence shell holds 1.40 s and 2.66 p electrons, of which the p orbital along the axis of Vzz holds 1.03 electrons, and the two across it 0.82 each on average; Sn3's valence shell holds 1.39 s and 2.77 p electrons, of which the p orbital along the axis of Vzz holds 1.04 electrons, and the two across it 0.87 each on average. These counts move charge from anions to cations, so they compare only between sites with like neighbours, and to about 0.03 electron. In our tests such counts followed large changes of a gradient, but not always those of about 10%. In a few test crystals an s electron was worth about +3.6 mm/s of shift, and a p electron −0.4."]}, "run_times": {"this_property": ["r²SCAN single point with electric field gradients, 2 runs (13 atoms): 13 s (360 k-points) and 26 s (768 k-points) on 16 vCPUs (AMD EPYC).", "r²SCAN single point (13 atoms, 360 k-points): 21 s on 16 vCPUs (AMD EPYC).", "Together these used 16 vCPU-minutes."]}}